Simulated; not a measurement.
{"formula": "SrCoPdAl5", "space_group": "Imm2", "property": "electric field gradients and quadrupole couplings", "method": {"name": "r²SCAN", "program": "our DFT code", "known_error": "In our tests on 74 crystals, 83 quadrupole couplings of various elements lay typically 10% from the measured ones, and within 25% four times in five, though small ones can be far off."}, "notes": ["The gradients are for atoms at rest. Vzz is the tensor's principal value of largest size. A coupling is the size of eQVzz/h, for the isotope's tabulated quadrupole moment Q (Stone, IAEA, INDC(NDS)-0833, 2021). A site's number counts its element's sites in the structure's order.", "The gradient at Pd is what is left of large parts that cancel. In our repeats of gradients over 0.3 × 10²¹ V/m² that passed our other checks, our DFT code's and VASP's sizes differed by over a quarter at 3 of 36 sites of Pd and 12 of 55 of Pt.", "The remaining notes are on the crystal's structure and ground state.", "r²SCAN puts the magnetic metals Cr, Fe and Co too low in energy beside many of their compounds, so one that has been made can seem unstable, most of all where that element is among its competing phases."], "caution": "Some of these results are doubtful; see the notes after them.", "values": {"sites": {"Sr": {"Vzz_1e21_V_per_m2": 6.42, "asymmetry": 0.16, "isotope": "87Sr", "quadrupole_coupling_size_MHz": 47.3, "highest_NQR_line_MHz": 7.87}, "Co": {"Vzz_1e21_V_per_m2": -1.12, "asymmetry": 0.74, "isotope": "59Co", "quadrupole_coupling_size_MHz": 11.4, "highest_NQR_line_MHz": 2.29}, "Pd": {"Vzz_1e21_V_per_m2": 0.72, "asymmetry": 0.43, "isotope": "105Pd", "quadrupole_coupling_size_MHz": 11.5, "highest_NQR_line_MHz": 3.34}, "Al1": {"Vzz_1e21_V_per_m2": -5.15, "asymmetry": 0.02, "Vzz_axis": "along c (along its bonds to Co and Pd)", "isotope": "27Al", "quadrupole_coupling_size_MHz": 18.2, "highest_NQR_line_MHz": 5.47}, "Al2": {"Vzz_1e21_V_per_m2": 2.58, "asymmetry": 0.12, "Vzz_axis": "along c", "isotope": "27Al", "quadrupole_coupling_size_MHz": 9.14, "highest_NQR_line_MHz": 2.73}, "Al3": {"Vzz_1e21_V_per_m2": -1.92, "asymmetry": 0.94, "Vzz_axis": "at 19° to its shortest bond (to Co)", "isotope": "27Al", "quadrupole_coupling_size_MHz": 6.82, "highest_NQR_line_MHz": 1.82}}}, "structure": {"cell": {"a": 4.05, "b": 7.227, "c": 9.937}, "sites": [["Sr", "2a", 0, 0, 0], ["Co", "2b", 0, 0.5, 0.2328], ["Pd", "2b", 0, 0.5, 0.7664], ["Al", "2b", 0, 0.5, 0.0071], ["Al", "4d", 0, 0.1799, 0.6657], ["Al", "4d", 0, 0.199, 0.3398]], "relaxed_in": "r²SCAN", "starting_structure": "a calculated one from the Open Quantum Materials Database"}, "ground_state": {"method": "r²SCAN", "program": "our DFT code", "energy_above_hull_meV_per_atom": 58, "magnetic_order": "none"}, "notes_on_the_results": {"notes": ["By Löwdin's projections, Al1's p orbital along the axis of Vzz holds 0.83 electrons, and the two across it 0.64 each on average; Al2's p orbital along the axis of Vzz holds 0.68 electrons, and the two across it 0.77 each on average; Al3's p orbital along the axis of Vzz holds 0.77 electrons, and the two across it 0.71 each on average. These counts move charge from anions to cations, so they compare only between sites with like neighbours, and to about 0.03 electron. In our tests an imbalance of under 0.2 electron followed the gradient poorly.", "At Sr, Co and Pd, a coarser mesh of k-points may change the gradient by up to a quarter, or by 0.04 × 10²¹ V/m² where it is small.", "Where the asymmetry is near 1, Vzz's sign and axis say little."]}, "run_times": {"this_property": ["Our DFT code, r²SCAN single point with electric field gradients, 2 runs (8 atoms): 13 s (1,536 k-points) and 25 s (2,880 k-points) on 16 vCPUs (AMD EPYC).", "Our DFT code, r²SCAN single point (8 atoms, 576 k-points): 21 s on 4 vCPUs (AMD EPYC).", "Together these used 12 vCPU-minutes."]}}